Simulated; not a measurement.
{"formula": "La6Pd2C", "space_group": "P2_1/c", "property": "magnetic ground state among collinear orders", "method": {"name": "r²SCAN", "program": "dft", "known_error": "On metals with no moment on V to Ni or in an f shell in our tests, it told rightly whether a magnet has a net moment or is an antiferromagnet in 4 of 7, gave moments to 7 of 18 that have no magnetic order, and made weak magnets' moments several times too large. Its competing phases and elements may have used any of our builds. Put on one zero, their energies agreed within 0.13 meV per atom in nine of ten, but about one magnetic run in fifty ended in another state."}, "notes": ["The moments are spins alone, and a site's is that within a sphere whose radius is about 0.4 of its atom's shortest bond.", "A label such as La2 counts that element's sites, in the structure's order."], "caution": "Some of these results are doubtful; see the notes after them.", "values": {"magnetic_order": "antiferromagnetic", "kind_of_order_is_decided_in_this_method": true, "net_moment_μB_per_formula_unit": 0.0, "site_moments_μB": {"La2": [0.06, -0.06], "La3": [0.04, -0.04]}, "list_of_orders": [{"order": "the ground state's order", "energy_meV_per_magnetic_atom": -4.8}, {"order": "no moments", "energy_meV_per_magnetic_atom": 0}]}, "structure": {"cell": {"a": 6.852, "b": 7.436, "c": 12.363, "beta": 123.08}, "sites": [["La", "4e", 0.1122, 0.0378, 0.2366], ["La", "4e", 0.2271, 0.6907, 0.0584], ["La", "4e", 0.3749, 0.1712, 0.062], ["Pd", "4e", 0.3067, 0.1029, 0.753], ["C", "2a", 0, 0, 0]], "relaxed_in": "r²SCAN", "starting_structure": "a calculated one from the Alexandria database"}, "ground_state": {"method": "r²SCAN", "program": "dft", "energy_above_hull_meV_per_atom": 21}, "notes_on_the_results": {"notes": ["By their coarse meshes of k-points, the list's energies can be several meV off.", "Spins are parallel out to 3.89 Å, and opposed in all of the La2–La3 pairs at 3.94 Å and in none at 3.99 Å. The spins form (001) layers 1.2 to 3.9 Å apart, two up and two down. Only some starts reach its moments, and DFT often gives such a metal moments that the real one lacks, so this one's may not be real.", "This is the lowest state found from 11 collinear starts. The list's distances and energies, per magnetic atom, are from rougher runs with fewer k-points, on the structure relaxed from parallel spins. With the full k-points, and relaxed only where that promised a gain, this state lies 4.7 meV per magnetic atom below the state without moments. Relaxing this order promised next to no gain, so its structure is the one to which the parallel start relaxed. The atoms that count as magnetic here are 2/3 of the La."]}}